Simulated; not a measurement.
{"formula": "CaC2", "space_group": "I4/mmm", "property": "relaxed structure and ground state", "method": {"name": "B3LYP", "program": "dft", "in_general": "The crystal is relaxed with density functional theory in a plane-wave PAW code, using B3LYP, a hybrid functional that was fitted to molecules, with a fifth of exact exchange, with spin. DFT starts from a learned potential's guess (PET-MAD or PET-OMat) where that lies near the starting structure, and from the starting structure too where the guess goes far. A few collinear magnetic orders are tried wherever a moment survives, and the relaxation keeps the starting symmetry unless such an order lowers it. All this is at 0 K, for perfectly ordered crystals, without zero-point energy, spin–orbit coupling, a Hubbard U or long-range dispersion forces. Here r²SCAN relaxes each crystal first and searches its magnetic orders. B3LYP then relaxes it again on a coarser k-mesh, and its energy is corrected to the usual mesh by the change that r²SCAN shows between the two. In HSE06, where we tested it, that leaves an error of about 2 meV per atom in an insulator, and up to 20 in a metal. Where both functionals give a crystal no moments and a gap of over 0.15 eV, and r²SCAN shows that the coarser mesh displaces its structure, that is corrected in the same way."}, "values": {"volume_Å3_per_atom": 16.5, "density_g_per_cm3": 2.15, "formation_energy_eV_per_atom": -0.232, "band_gap_eV": 3.35, "least_direct_gap_eV": 4.38, "magnetic_order": "none"}, "structure": {"cell": {"a": 3.932, "c": 6.4}, "sites": [["Ca", "2a", 0, 0, 0], ["C", "4e", 0, 0, 0.4027]], "relaxed_in": "B3LYP", "starting_structure": "a calculated one from the Materials Project", "before_relaxation": {"space_group": "I4/mmm", "cell": {"a": 3.869, "c": 6.404}, "sites": [["Ca", "2a", 0, 0, 0], ["C", "4e", 0, 0, 0.4021]]}}, "notes_on_the_results": {"notes": ["Relaxed CaC₂: space group I4/mmm, 3 atoms in the primitive cell, 16.50 Å³ per atom, 2.15 g/cm³", "Neighbours: Ca has 10 C (2 at 2.58 and 8 at 2.85 Å). C has 1 C at 1.25 Å and 5 Ca (1 at 2.58 and 4 at 2.85 Å). The shortest Ca–Ca distance is 3.93 Å.", "Formation energy: −0.232 eV per atom, from fcc Ca (space group Fm-3m) and graphite (space group P6_3/mmc).", "Magnetism: no moments.", "r²SCAN had relaxed the crystal to 15.93 Å³ per atom.", "Band gap (B3LYP): 3.35 eV, indirect, from a point near k = (0, 0, 0.92) to the zone-boundary point k = (0.5, 0.5, 0). The least direct gap is 4.38 eV, at the zone-boundary point k = (0.5, 0.5, 0). On this structure r²SCAN's gap is 1.85 eV, and its least direct gap is 2.86 eV. Here k is in the reciprocal axes of the conventional cell."]}, "run_times": {"this_calculation": ["r²SCAN single point, 4 runs (3 atoms): from 4 s to 6 s (both of those: 800 k-points) on 4 vCPUs (AMD EPYC), summing to 20 s.", "r²SCAN relaxation (3 atoms, 200 k-points, 6 steps): 5 s on 4 vCPUs (AMD EPYC).", "B3LYP relaxation (3 atoms, 5×5×5 k-mesh, 6 steps): 8 s on 16 vCPUs (AMD EPYC).", "r²SCAN single point with band energies, 2 runs (3 atoms, 200 k-points): 2 s (bands at 14 k-points) and 3 s (bands at 105 k-points) on 4 vCPUs (Intel Xeon).", "B3LYP single point with band energies (3 atoms, 6×6×6 k-mesh, bands at 3 k-points): 7 s on 16 vCPUs (Intel Xeon).", "Together these used 6.0 vCPU-minutes."]}}